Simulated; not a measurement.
{"step": "AlH(CH3)2* → AlH(CH3)* + CH3*", "covered_by": "CH2CHCH2*, 3 in the cell, or 3.0 a nm²", "face": "RhAl(110)", "about": "Part of a network of reactions for the thermal atomic layer deposition of RhAl on itself. The slab was cut from the crystal at rev-vdW-DF2's lattice (a = 2.990 Å), and is 6.4 Å thick, with its lowest 50% of atoms held and Al and Rh outermost. In rev-vdW-DF2 it had the lowest surface energy of 8 endings of 5 low-index faces that aren't polar, each in its smallest cell, at chemical potentials midway between those of the film's equilibria with its two neighbouring solids. In rev-vdW-DF2's tests of this slab with Cl, CO and an adatom, a finer k-mesh than the energies' moved an energy of adsorption by up to 0.04 eV (2.3%), a wider cell (where the site was the same) by 0.009 eV (0.5%), and more held layers by 0.06 eV (3.7%), where the percentages are of those energies' mean size.", "method": "Plane-wave PAW DFT in our DFT code. rev-vdW-DF2 made the structures and vibrations, from starts that learned potentials proposed, and r²SCAN+rVV10, optB88-vdW and RPBE are single points on those structures. optB88-vdW is close kin to rev-vdW-DF2, so their agreement shows little. RPBE has no dispersion, so it binds large fragments too weakly, to the slab and to each other. A star marks what is adsorbed. Energies are electronic, with no zero-point energy unless they say so. PET-MAD ran with D3 dispersion. The slab is Al32Rh32, with its lowest 32 atoms held, in a cell of 1.01 nm² by 25 Å, with a dipole correction. Its k-mesh is 2×2 shifted for structures and 3×3 for energies, which are extrapolated from a Gaussian smearing of 0.2 eV. Each energy had a search for lower electronic states. rev-vdW-DF2's also tested for a magnet, and the other methods have spin only where it found one. In a bond or a structure the slab's atoms are marked (s) and the layer's (l), and z is from the slab's highest atom under the layer alone. Atoms count as bonded within 1.22 times the sum of their covalent radii plus 0.1 Å, and hollows of different stacking aren't told apart. Wavenumbers are with the slab held still, so by the reduced mass the stretch of a bond to one of its atoms is too low, by up to about half where that atom is much the lighter. The layer is held still too, so the stretch of a heavy atom's bond to one of its light atoms can be several times too low. The layer's copies are spectators, and whatever the equation names is added to them. Every structure has that same count, which stay whole on the slab but are arranged anew, and its energy is taken against the layer alone, as its own search arranged it, which needn't be the lowest way. What is added can squeeze the spectators into the rest of a small cell, which can cost more than on a wide face at this coverage. Only a metal atom that is added, bare or in a complex, may bond to spectators, and not if one of its ligands is their like. Any other bond to one counts as another species, and so as another step. Whether such a layer would form, or last at a process's temperature, isn't tested here. Each reactant and product is at its lowest found, in a cell of its own with the whole layer. But AlH(CH3)2* was sought by landing the free molecule, so a lower form may lie behind a barrier. A path may pass through such a form, and the values still count from the given one.", "the_layer_alone_in_rev-vdW-DF2": {"copies_by_their_bonds": {"C to 1 Rh (×3)": 3}}, "search": "The learned potential PET-MAD began 18 scans and 40 guesses with the bonds half made, tried tops in 64 further arrangements of the spectators, and refined the lowest. DFT tried 2 of its lowest paths, and a lower one may exist. Moves between sites, of the spectators too, are taken to be faster than the step.", "known_errors": ["Against 15 barriers of small molecules on Ru, Rh, Ir and NiAl, derived from measurements (three are those of functionals that match molecular beams, one of them RPBE), the mean absolute error was 0.41 eV (46% of the mean size) in rev-vdW-DF2, 0.50 (55%) in r²SCAN+rVV10, 0.35 (39%) in optB88-vdW and 0.16 (18%) in RPBE. On average rev-vdW-DF2 put the 7 from the gas 0.56 eV (77%) too low, the 5 splittings on the surface 0.29 eV (31%) too low and the 3 recombinations 0.28 eV (22%) too high. In rev-vdW-DF2, 29 differences between them of over 0.2 eV (0.87 on average) were 58% off, and 86% had the right sign. So rev-vdW-DF2 missed our pass mark (0.2 eV and 25%, with differences under 50% off and 85% right in sign). RPBE met it. Trends between faces are barely tested. No measured case had a halogen, a precursor or a large ligand, or was on Mo or a silicide.", "In all 26 whole reactions that were checked against tabulated enthalpies (of metal halides, carbonyls and RuO₄), all four methods put the way from the gaseous precursor to the film too far uphill, by a mean 1.6 to 1.9 eV a molecule (47% to 57% of the mean size). Their spread doesn't show this error, and how it's shared among the steps is unknown.", "That check is of clean faces. Among spectators only two values were checked, water's binding among O on Ru and CO's barrier to burning among O on Rh (with 0.44 of a layer, against the measured 0.5), and the mean absolute error was 0.18 eV (20% of the mean size) in rev-vdW-DF2, 0.33 (37%) in r²SCAN+rVV10, 0.18 (21%) in optB88-vdW and 0.27 (30%) in RPBE. These are too few for a pass.", "A lower arrangement may exist. A fragment that is no step's reactant has seldom had such a start.", "Of 161 random states and tops on covered faces, a search twice as long from another seed found one lower by over 0.1 eV for 29 (18%), by 1.12 eV at most, and only a higher one for 25. It found one for 1 of the 2 that had none.", "In 14 random cases with no spin in the narrower cells, VASP's r²SCAN+rVV10 gave the saddles' heights over their two ends within 0.008 eV of this program's on average (1.0% of their mean size), and 0.04 eV at worst."], "outcome": "The top is a saddle that was converged on DFT's forces, with a negative curvature along its mode. DFT relaxations from its two sides gave the structures before and after it. Those could stop at 0.05 eV/Å, so either may be a shelf and no true minimum.", "top_above_the_reactants_eV": {"covered": {"rev-vdW-DF2": 0.96, "r²SCAN+rVV10": 0.97, "optB88-vdW": 0.99, "RPBE": 1.14, "range": "0.18 eV, 18% of their mean size (0.03 eV without RPBE)"}}, "top_above_the_free_molecule_eV": {"covered": {"rev-vdW-DF2": -1.42, "r²SCAN+rVV10": -1.79, "optB88-vdW": -1.36, "RPBE": -0.1, "range": "1.69 eV, 145% of their mean size (0.43 eV without RPBE)", "signs": "agree"}}, "top_above_the_products_eV": {"covered": {"rev-vdW-DF2": 0.85, "r²SCAN+rVV10": 0.86, "optB88-vdW": 0.81, "RPBE": 1.19, "range": "0.38 eV, 41% of their mean size (0.05 eV without RPBE)"}}, "reaction_energy_eV": {"covered": {"rev-vdW-DF2": 0.11, "r²SCAN+rVV10": 0.1, "optB88-vdW": 0.17, "RPBE": -0.05, "range": "0.22 eV, 205% of their mean size (0.07 eV without RPBE)", "signs": "differ, but only by RPBE's"}, "clean": {"rev-vdW-DF2": -0.19, "r²SCAN+rVV10": -0.35, "optB88-vdW": -0.06, "RPBE": -0.05}}, "entrance": "PET-MAD pressed the molecule through the layer onto the slab and lifted it off in several ways, and DFT relaxed only the highest point of the lowest one or two, with the height of its centre held and springs that keep its bonds from stretching far, which can raise it. A point whose layer then moved by over 0.8 Å is passed over, so the easiest way in may be lower. It lay 3.2 Å from the slab, and at -0.71 eV against the free molecule in rev-vdW-DF2. So no clear barrier over the gas was seen, but the potential may hide one further in. The layer moved by up to 0.6 Å in that relaxation, so a point further in may lie higher.", "rates": {"about": "By transition-state theory, at kT/h over the highest in free energy of the top and the two sides, with no tunnelling, diffusion or count of equivalent paths. Where two fragments meet, a constant is per site, and is to be multiplied by both coverages. The adsorbate's atoms vibrate harmonically on a rigid slab, with imaginary modes and those under 50 cm⁻¹ raised to that, which understates the entropy of what is loosely bound. They leave out the layer's own vibrations and the entropy of its arrangements.", "°C": [200, 300, 400], "forward": {"rev-vdW-DF2_zero_point_change_to_the_top_eV": -0.02, "rev-vdW-DF2_prefactor_over_the_top_at_300_°C_per_s": "2.9e+12", "log10_rate_constant_per_s": {"rev-vdW-DF2": [2.4, 4.2, 5.4], "r²SCAN+rVV10": [2.4, 4.1, 5.4], "optB88-vdW": [2.2, 4.0, 5.2], "RPBE": [0.5, 2.6, 4.1], "range": [1.9, 1.6, 1.3], "range_without_RPBE": [0.2, 0.2, 0.2]}}, "backward": {"rev-vdW-DF2_zero_point_change_to_the_top_eV": 0.0, "rev-vdW-DF2_prefactor_over_the_top_at_300_°C_per_s": "1.5e+11", "log10_rate_constant_per_s": {"rev-vdW-DF2": [2.1, 3.7, 4.8], "r²SCAN+rVV10": [2.0, 3.6, 4.7], "optB88-vdW": [2.5, 4.0, 5.1], "RPBE": [-1.5, 0.7, 2.2], "range": [4.0, 3.3, 2.9], "range_without_RPBE": [0.5, 0.4, 0.4]}}, "from_the_gas": {"about": "Of an ideal gas that is trapped at every collision, and then either leaves or takes this step, on 15 sites a nm². It assumes a free way to where the path begins, which may be a ready hole in the layer, so the real chance may be orders of magnitude lower.", "collisions_per_site_and_s_at_10_Pa": [11000.0, 9600.0, 8900.0], "log10_chance_per_collision_if_the_way_in_is_free": {"rev-vdW-DF2": [0.0, 0.0, 0.0], "r²SCAN+rVV10": [0.0, 0.0, 0.0], "optB88-vdW": [0.0, 0.0, 0.0], "RPBE": [-5.3, -5.3, -5.3], "range": [5.3, 5.3, 5.3], "range_without_RPBE": [0.0, 0.0, 0.0]}}}, "in_rev-vdW-DF2": {"apart": {"AlH(CH3)2*": "Al to 2 Al and 2 Rh; H to 1 Rh", "AlH(CH3)*": "Al to 2 Al and 2 Rh; H to 1 Rh", "CH3*": "C to 1 Rh"}, "along_the_path": {"before": {"eV_against_the_top_on_the_structures_mesh": -0.95, "parting_Al1–C2_Å": 1.99, "bonded": "Al to 2 Al and 2 Rh; H to 1 Rh"}, "top": {"eV_against_the_top_on_the_structures_mesh": 0.0, "parting_Al1–C2_Å": 3.19, "bonded": "Al to 2 Al and 2 Rh; C to 1 Al and 1 Rh; H to 1 Rh"}, "after": {"eV_against_the_top_on_the_structures_mesh": -0.06, "parting_Al1–C2_Å": 3.45, "bonded": "Al to 2 Al and 2 Rh; C to 1 Rh; H to 1 Rh"}}, "at_the_top": {"bonds_to_the_slab_Å": {"Al1–Rh(s)": [2.4, 2.49], "Al1–Al(s)": [2.87, 2.93], "C2–Al(s)": [2.19], "C2–Rh(s)": [2.44], "H10–Rh(s)": [1.66]}, "own_bonds_Å": {"Al1–C6": 1.97, "Al1–H10": 1.95}, "bader_charge_e": 0.23, "bader_charges_e": {"Al1": 1.89, "C2": -0.59, "C6": -0.72}, "work_function_eV": {"the_layer_alone": 3.93, "with_it": 3.87}, "wavenumbers_cm-1": "59 89 105 109 179 201 244 252 286 307 360 467 606 629 640 641 763 1105 1175 1367 1392 1396 1413 1708 2874 2921 2953 2992 3004 3010", "to_the_nearest_spectators_Å": ["H3–H(l) 1.98", "H4–H(l) 2.01", "Al1–H(l) 3.49"]}}, "notes": ["The clean face's top is no saddle."], "doubts": ["Some of these results are doubtful; see the notes after them."], "notes_on_the_results": {"doubts": ["AlH(CH3)2* on the clean face is 0.44 eV higher in rev-vdW-DF2 in the lowest pose found with no bond past the usual limit.", "AlH(CH3)* on the clean face is 0.62 eV higher in rev-vdW-DF2 in the lowest pose found with no bond past the usual limit.", "On a rigid slab the saddle has no imaginary mode, so its lowest one is left out of the rates."]}, "run_times": ["a search for a fragment's layers with the learned potential PET-MAD (144 atoms): 6,071 s on 16 vCPUs (AMD EPYC).", "anneals by molecular dynamics, and relaxations with a learned potential, and not DFT (88 atoms): 100 s on one shared H100.", "relaxations with a learned potential, and not DFT (88 atoms): 2 s on one shared H100.", "rev-vdW-DF2 relaxation of a slab in our DFT code, 5 runs (88 atoms): 99 to 360 s each on 16 vCPUs (AMD EPYC, Intel Xeon).", "rev-vdW-DF2 single point on a slab in our DFT code, with a search for lower electronic states, 3 runs (88 to 98 atoms): 27 to 283 s each on 16 vCPUs (Intel Xeon).", "a search for a fragment's poses with the learned potential PET-MAD (74 atoms): 1,242 s on 16 vCPUs (Intel Xeon).", "a search for a step's saddles with the learned potential PET-MAD, 2 runs (74 to 98 atoms): 701 to 1,333 s each on 16 vCPUs (AMD EPYC, Intel Xeon).", "a search for a fragment's poses among spectators with the learned potential PET-MAD (98 atoms): 1,149 s on 16 vCPUs (Intel Xeon).", "rev-vdW-DF2 search for a saddle and its ends in our DFT code, with the learned potential PET-MAD choosing the steps (98 atoms): 613 s on 16 vCPUs (AMD EPYC).", "r²SCAN+rVV10 single point on a slab in our DFT code, with a search for lower electronic states, 2 runs (88 to 98 atoms): 121 to 136 s each on 16 vCPUs (AMD EPYC).", "optB88-vdW single point on a slab in our DFT code, with a search for lower electronic states, 2 runs (88 to 98 atoms): 46 to 53 s each on 16 vCPUs (AMD EPYC, Intel Xeon).", "RPBE single point on a slab in our DFT code, with a search for lower electronic states, 2 runs (88 to 98 atoms): 40 to 42 s each on 16 vCPUs (AMD EPYC).", "rev-vdW-DF2 force constants of an adsorbate by finite differences in our DFT code, 2 runs (98 atoms): 323 to 401 s each on 16 vCPUs (AMD EPYC)."]}